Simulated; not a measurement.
{"formula": "ZnAlCrS4", "space_group": "Imma", "property": "surface energy and band edges", "of": {"face": "(0 1 1)", "termination": "half a plane of Cr, with Zn at 0.71 Å beneath it as cut"}, "method": {"name": "r²SCAN on a slab, with HSE06 for the band edges that are marked so", "program": "dft"}, "notes": ["The cut leaves half of one plane on each side, and a face that ends in a whole plane can have very different values.", "The cut breaks 6.9 Cr–S (2.41 Å) and 4.6 Zn–S (2.33 Å) bonds per nm², for the two new faces together.", "The slab is bare and stoichiometric. A learned potential (PET-OMat) chose its cut and starting positions, from which r²SCAN relaxed it, with its middle held.", "The remaining notes are on the crystal's structure and ground state.", "r²SCAN can choose the wrong magnetic order, or give one to a crystal that really has none."], "caution": "Some of these results are doubtful; see the notes after them.", "structure": {"cell": {"a": 7.068, "b": 7.078, "c": 10.013}, "sites": [["Zn", "4e", 0, 0.25, 0.6262], ["Al", "4c", 0.25, 0.25, 0.25], ["Cr", "4a", 0, 0, 0], ["S", "8h", 0, 0.0191, 0.2406], ["S", "8i", 0.2317, 0.25, 0.0099]], "relaxed_in": "r²SCAN", "starting_structure": "a calculated one from the Materials Project", "slab": {"atoms": 84, "thickness_A": 17.3, "surface_cell": {"a": 7.07, "b": 12.26, "gamma": 90.0}}}, "values": {"surface_energy_J_per_m2": null, "ionisation_energy_eV": null, "electron_affinity_eV": null}, "ground_state": {"method": "r²SCAN", "program": "dft", "energy_above_hull_meV_per_atom": 0, "magnetic_order": "antiferromagnetic"}, "notes_on_the_results": {"notes": ["The slab, or the cell that it's set against, may not have kept the crystal's state of spins and orbitals, since the slab has under a quarter of that cell's gap. So its figures are unreliable, and none is given as a value.", "The remaining notes are on the crystal's structure and ground state.", "Without a U, the gap in r²SCAN of a compound with moments on an open d shell can be several times too narrow."], "on_the_method": {"known_error": "None applies, since it gives no value."}}, "run_times": {"this_property": ["The learned potential PET-OMat, first guess at the structure, which DFT may not use (28 atoms): 9 s on 4 vCPUs (AMD EPYC).", "The learned potential PET-OMat, screening and relaxations of candidate slabs, 5 runs: from 57 s (at most 96 atoms, 1 face) to 3.8 min (at most 200 atoms, 5 faces) on 16 vCPUs, summing to 12 min.", "r²SCAN relaxation in a fixed cell, 7 runs (spin-polarised, cell with vacuum): from 63 s (56 atoms, 6 k-points, 7 steps) to 4.1 min (84 atoms, 18 k-points, 5 steps) on 16 vCPUs (AMD EPYC), summing to 16 min.", "r²SCAN single point, 17 runs (spin-polarised): from 10 s (28 atoms, 72 k-points) to 10 min (84 atoms, 64 k-points, cell with vacuum) on 16 vCPUs (AMD EPYC), summing to 39 min.", "r²SCAN single point, 2 runs (28 atoms, spin-polarised): 16 s (3×3×3 k-mesh) and 21 s (20 k-points) on 4 vCPUs (AMD EPYC).", "r²SCAN single point with band energies, 3 runs (bands at 14 k-points, spin-polarised, cell with vacuum): from 3.0 min (84 atoms, 12 k-points) to 8.0 min (84 atoms, 40 k-points) on 16 vCPUs (AMD EPYC), summing to 15 min.", "r²SCAN single point with band energies (28 atoms, 18 k-points, bands at 1 k-point, spin-polarised): 23 s on 4 vCPUs (AMD EPYC).", "HSE06 single point with band energies (28 atoms, 18 k-points, bands at 1 k-point, spin-polarised): 32 s on 16 vCPUs (AMD EPYC).", "HSE06 single point, 3 runs (spin-polarised, cell with vacuum): from 5.8 min to 7.8 min (both of those: 56 atoms, 6 k-points) on 16 vCPUs (AMD EPYC), summing to 21 min.", "Together these used 28 vCPU-hours.", "These runs were for 5 cuts of its faces together."]}}